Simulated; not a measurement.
{"formula": "Pt2Ge", "space_group": "P-62m", "property": "phonon spectrum", "method": {"name": "harmonic phonons by finite displacements in r²SCAN", "program": "Our DFT code for the forces and phonopy 4.13 for the interpolation, with our own scripts for the force constants and sums", "known_error": "In our tests of r²SCAN, 11 of 136 crystals with a measured structure had an imaginary mode, and in 7 crystals whose lowest mode was at 20i to 73i cm⁻¹, VASP's lay within 9 cm⁻¹ of it."}, "notes": ["The force constants are from frozen waves at 6 distinct wavevectors, on a superlattice that is at least 13 Å across. The softest waves were calculated again with more k-points.", "The electrons are smeared by 0.15 eV, which weakens any anomaly that comes from the Fermi surface.", "The zone's boundary is listed only where a wave doubles the cell.", "In a metal an imaginary mode can depend on the functional: in our test on a compound without moments, one of about 70i cm⁻¹ in r²SCAN was a real 75 in PBEsol.", "The k-points can move a metal's low modes far: in our tests a denser mesh raised one by half in one metal, and made a large imaginary one real in another.", "The dispersion's lines are in the reciprocal axes of the conventional cell, and run from Γ up to the wave that doubles the primitive cell. A point with * is interpolated, which is least sure for the lowest branches, and can make a real mode imaginary. A mode with * that lies below the lowest calculated one may be the interpolation's own error.", "A negative frequency is an imaginary one.", "The values leave out spin–orbit coupling.", "The remaining notes are on the crystal's structure and ground state.", "A real form can lie above another if it is made at high pressure or temperature. DFT can also misrank two forms, as r²SCAN puts rutile above anatase, and hcp Co above bcc."], "caution": "Some of these results are doubtful; see the notes after them.", "values": {"has_imaginary_modes": true, "most_imaginary_frequency_cm-1": -24, "most_imaginary_at": "Γ", "highest_frequency_cm-1": 262, "optical_frequencies_at_gamma_cm-1": [-24, 31, 54, 61, 61, 68, 78, 78, 98, 98, 100, 100, 122, 122, 126, 143, 146, 182, 213, 213, 240, 240, 253, 253], "frequencies_at_zone_boundary_cm-1": {"M": [-18, -13, -9, 30, 39, 53, 53, 58, 68, 77, 81, 88, 102, 112, 113, 120, 121, 127, 128, 142, 179, 217, 223, 241, 248, 259, 259], "A": [35, 35, 37, 37, 57, 72, 72, 78, 78, 92, 94, 95, 110, 110, 117, 118, 118, 126, 130, 139, 212, 212, 213, 238, 238, 247, 247], "L": [42, 42, 51, 52, 62, 66, 69, 74, 78, 84, 86, 87, 93, 99, 115, 120, 129, 139, 144, 148, 209, 211, 214, 238, 240, 241, 244]}, "dispersion_cm-1": {"(ζ, 0, 0)": {"ζ = 0": [-24, 0, 0, 0, 31, 54, 61, 61, 68, 78, 78, 98, 98, 100, 100, 122, 122, 126, 143, 146, 182, 213, 213, 240, 240, 253, 253], "ζ = 1/4*": [-21, 11, 23, 28, 36, 44, 54, 65, 68, 80, 82, 86, 89, 109, 113, 118, 120, 127, 140, 142, 181, 215, 219, 241, 244, 255, 256], "ζ = 1/2": [-18, -13, -9, 30, 39, 53, 53, 58, 68, 77, 81, 88, 102, 112, 113, 120, 121, 127, 128, 142, 179, 217, 223, 241, 248, 259, 259]}, "(ζ, ζ, 0)": {"ζ = 0": [-24, 0, 0, 0, 31, 54, 61, 61, 68, 78, 78, 98, 98, 100, 100, 122, 122, 126, 143, 146, 182, 213, 213, 240, 240, 253, 253], "ζ = 1/3*": [-27, -13, -13, 26, 26, 61, 64, 64, 66, 66, 83, 91, 105, 105, 115, 123, 125, 125, 133, 133, 179, 220, 220, 238, 255, 255, 262], "ζ = 1/2": [-18, -13, -9, 30, 39, 53, 53, 58, 68, 77, 81, 88, 102, 112, 113, 120, 121, 127, 128, 142, 179, 217, 223, 241, 248, 259, 259]}, "(0, 0, ζ)": {"ζ = 0": [-24, 0, 0, 0, 31, 54, 61, 61, 68, 78, 78, 98, 98, 100, 100, 122, 122, 126, 143, 146, 182, 213, 213, 240, 240, 253, 253], "ζ = 1/4": [39, 39, 47, 54, 54, 56, 56, 68, 72, 80, 94, 96, 96, 113, 113, 116, 116, 127, 137, 144, 201, 212, 212, 239, 239, 250, 250], "ζ = 1/2": [35, 35, 37, 37, 57, 72, 72, 78, 78, 92, 94, 95, 110, 110, 117, 118, 118, 126, 130, 139, 212, 212, 213, 238, 238, 247, 247]}}, "density_of_states": {"bin_width_cm-1": 20, "percent_of_modes": [1, 8, 12, 12, 13, 13, 9, 5, 0, 2, 9, 4, 12, 0], "percent_imaginary": 0.8}, "mean_frequency_cm-1": null, "zero_point_energy_meV_per_atom": null, "vibrational_entropy_J_per_K_mol_atoms": null, "isochoric_heat_capacity_J_per_K_mol_atoms": null}, "structure": {"cell": {"a": 6.724, "c": 3.558}, "sites": [["Pt", "3f", 0.3782, 0, 0], ["Pt", "3g", 0.7171, 0, 0.5], ["Ge", "1a", 0, 0, 0], ["Ge", "2d", "1/3", "2/3", 0.5]], "relaxed_in": "r²SCAN", "starting_structure": "a calculated one from the Materials Project"}, "ground_state": {"method": "r²SCAN", "program": "our DFT code", "energy_above_hull_meV_per_atom": 69, "magnetic_order": "none"}, "notes_on_the_results": {"notes": ["There are imaginary modes at 2 of the 6 wavevectors that were calculated. The lowest calculated mode is 24i cm⁻¹ at Γ. It has 88% of its kinetic energy on Ge and 12% on Pt, and moves the atoms mostly along c. Ge moves furthest. So the crystal, as calculated, would probably distort at 0 K, unless zero-point motion prevents it. Heat can make such a structure stable, which harmonic phonons can't show.", "The sums over the modes don't count as values, since they need every mode to be real. With every imaginary mode, which is 0.8% of all, taken as a real one of the same size, the sums over the zone give a mean frequency of 122 cm⁻¹, a zero-point energy of 22.7 meV per atom, and at 298 K an entropy of 43.8 and a heat capacity of 24.0 J/(K·mol of atoms). The lowest gap in the spectrum runs from 151 to 179 cm⁻¹.", "The remaining notes are on the crystal's structure and ground state.", "The crystal lies 69 meV per atom above another structure of this formula, one built by analogy with a form of Pt₂Si, in space group I4/mmm."]}, "run_times": {"this_property": ["Our DFT code, r²SCAN single point (9 atoms, 1,024 k-points): 47 s on 4 vCPUs (AMD EPYC).", "Our DFT code, r²SCAN single point, 57 runs: from 27 s (9 atoms, 2,880 k-points) to 5.3 min (36 atoms, 256 k-points) on 16 vCPUs (AMD EPYC), summing to 2.4 h.", "phonopy, phonon spectrum and thermal properties from given force constants (9 atoms): 2 s on 4 vCPUs (AMD EPYC).", "phonopy, phonon density of states from given force constants (9 atoms): 1 s on 4 vCPUs (AMD EPYC).", "phonopy, phonon dispersion from given force constants (9 atoms): 1 s on 4 vCPUs (AMD EPYC).", "Together these used 39 vCPU-hours."]}}